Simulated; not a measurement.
{"formula": "YBiWO6", "space_group": "P-31c", "property": "lattice thermal conductivity", "of": {"temperature_K": 300}, "method": {"name": "harmonic phonons by finite displacements in r²SCAN", "program": "Our DFT code for the forces and phonopy 4.13 for the interpolation, with our own scripts for the force constants and sums", "known_error": "In our tests of r²SCAN, 11 of 136 crystals with a measured structure had an imaginary mode, and in 7 crystals whose lowest mode was at 20i to 73i cm⁻¹, VASP's lay within 9 cm⁻¹ of it."}, "notes": ["The vibrations are calculated without spin–orbit coupling, which can shift them with such heavy atoms.", "The remaining notes are on the crystal's structure and ground state.", "The gap in r²SCAN is typically 20 to 30% too narrow, by our tests.", "With spin–orbit coupling a gap in r²SCAN is usually too narrow, so it needn't be nearer the real one than the gap without."], "caution": "Some of these results are doubtful; see the notes after them.", "values": {"conductivity_W_per_m_K": null}, "structure": {"cell": {"a": 5.549, "c": 9.505}, "sites": [["Y", "2c", "1/3", "2/3", 0.25], ["Bi", "2b", 0, 0, 0], ["W", "2d", "2/3", "1/3", 0.25], ["O", "12i", 0.0432, 0.3802, 0.6372]], "relaxed_in": "r²SCAN", "starting_structure": "a calculated one from the Alexandria database"}, "ground_state": {"method": "r²SCAN", "program": "our DFT code", "energy_above_hull_meV_per_atom": 118, "magnetic_order": "none"}, "notes_on_the_results": {"notes": ["No conductivity was calculated, since the Boltzmann equation needs every phonon to be real.", "There are imaginary modes at 3 of the 4 wavevectors that were calculated. The lowest calculated mode is 86i cm⁻¹ at M. It has 40% of its kinetic energy on Bi, 34% on O and 23% on Y. O moves furthest. So the crystal would distort at 0 K, unless zero-point motion prevents it. Heat can make such a structure stable, which harmonic phonons can't show."]}, "run_times": {"this_property": ["Our DFT code, r²SCAN single point (18 atoms, 144 k-points): 15 s on 4 vCPUs (AMD EPYC).", "Our DFT code, r²SCAN single point, 47 runs: from 15 s (18 atoms, 144 k-points) to 48 s (36 atoms, 72 k-points) on 16 vCPUs (AMD EPYC), summing to 25 min.", "Our DFT code, r²SCAN DFPT permittivity and Born charges with their ground state (18 atoms, 75 k-points, further k-points of its own for the field's response): 17 s on 16 vCPUs (AMD EPYC).", "phonopy, phonon spectrum and thermal properties from given force constants (18 atoms): 11 s on 4 vCPUs (Intel Xeon).", "phonopy, phonon density of states from given force constants (18 atoms): 5 s on 4 vCPUs (Intel Xeon).", "Together these used 6.8 vCPU-hours."]}}